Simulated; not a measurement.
{"formula": "Y8SnSb5", "space_group": "I-4", "property": "plasma frequency and Fermi velocity", "method": {"name": "r²SCAN+rVV10", "program": "The DFT code and BoltzTraP2 26.3.1", "known_error": "In our tests on 28 metals, its plasma frequencies missed the measured ones by 13% in the median and were mostly too high, most of all in the magnets Fe and FeSn, at 1.7 and 2.6 times the measured."}, "notes": ["BoltzTraP2 interpolated the bands from 192 irreducible k-points. The sums over the Fermi surface are at 300 K, without spin–orbit coupling. The plasma frequency is Drude's, unscreened. All electrons are taken to have one mean free path λ, which isn't calculated. Correlations that make electrons heavier are left out.", "These are the figures of the magnetic order that is given, and can change much with that order."], "caution": "The crystal's structure or ground state is in some doubt; see the notes after the results.", "values": {"plasma_frequency_eV": 1.63, "rms_fermi_velocity_1e5_m_per_s": 2.22, "resistivity_times_mean_free_path_1e-16_ohm_m2": 45.4, "lowest_plasma_frequency_eV": 1.62, "highest_plasma_frequency_eV": 1.65, "resistivity_times_mean_free_path_along_best_axis_1e-16_ohm_m2": 45.2, "resistivity_times_mean_free_path_along_worst_axis_1e-16_ohm_m2": 45.5, "spin_polarisation_of_current_percent": 88}, "structure": {"cell": {"a": 9.197, "c": 9.213}, "sites": [["Y", "8g", 0.0715, 0.1774, 0.3018], ["Y", "8g", 0.0723, 0.3206, 0.9466], ["Sn", "2a", 0, 0, 0], ["Sb", "2c", 0, 0.5, 0.25], ["Sb", "8g", 0.1241, 0.2502, 0.624]], "relaxed_in": "r²SCAN+rVV10", "starting_structure": "a calculated one from the Alexandria database"}, "ground_state": {"method": "r²SCAN+rVV10", "program": "dft", "energy_above_hull_meV_per_atom": 40, "magnetic_order": "ferromagnetic"}, "notes_on_the_results": {"notes": ["The plasma frequency is 1.62 eV in the ab plane and 1.65 along c, with a root mean square of 1.63.", "The resistivity times λ is 45.5 × 10⁻¹⁶ Ω m² in the ab plane and 45.2 along c, with a harmonic mean of 45.4.", "The mean plasma frequency is 1.58 eV for the majority spin and 0.40 eV for the minority spin, which add in squares. In these sums the two spins have 0.46 and 0.12 states per eV and atom, with root-mean-square velocities of 2.42 and 1.18 × 10⁵ m/s. With one relaxation time, the current's spin polarisation is 88%, in favour of the majority spin.", "The remaining notes are on the crystal's structure and ground state.", "DFT often gives a metal weak moments that the real one lacks, so this one's may not be real."]}, "run_times": {"this_property": ["r²SCAN+rVV10 single point with band energies, 5 runs (14 atoms, 256 k-points, spin-polarised): from 43 s (bands at 32 k-points) to 2.2 min (bands at 320 k-points) on 16 vCPUs (AMD EPYC), summing to 7.7 min.", "BoltzTraP2, band interpolation and Boltzmann transport, 3 runs (14 atoms, 14 bands): from 4 s (192 irreducible k-points) to 5 s (75 irreducible k-points) on 4 vCPUs (AMD EPYC), summing to 14 s.", "Together these used 2.1 vCPU-hours."]}}